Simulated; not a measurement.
{"formula": "Mn5Si3", "space_group": "I4/mcm", "property": "magnetic moments under pressure", "method": {"name": "r²SCAN, from cells of slightly less and more volume with the shape and atoms relaxed, at 0 K", "program": "dft", "known_error": "In our tests of r²SCAN on three strongly magnetic metals, the net moment's fall with pressure was within 12% of the measured one in two of them, but three times too small in YFe₂, and in 29 crystals whose d ln m/d ln V was 1 or more, another meta-GGA found no magnetic order in half, and typically differed by a factor of two in the rest."}, "notes": ["r²SCAN can give V, Cr or Mn moments that are too large, or that the real metal lacks, and may then make it far too soft. In one test, on ten metals in which a third or more of the atoms were of those elements and had at least 1 μB, three bulk moduli were 24 to 43% below the measured ones, and the rest within 18%.", "The remaining notes are on the crystal's structure and ground state.", "r²SCAN can give a metal moments that are too large, or that the real one lacks, and can choose the wrong order."], "values": {"log_moment_slope_with_log_volume": 1.08, "hydrostatic_bulk_modulus_GPa": 120}, "structure": {"cell": {"a": 9.194, "c": 4.775}, "sites": [["Mn", "4b", 0, 0.5, 0.25], ["Mn", "16k", 0.0796, 0.2187, 0], ["Si", "4a", 0, 0, 0.25], ["Si", "8h", 0.1593, 0.6593, 0]], "relaxed_in": "r²SCAN", "starting_structure": "a guess, made by putting other elements into another crystal's structure, and relaxing or resizing it with learned potentials"}, "ground_state": {"method": "r²SCAN", "program": "dft", "energy_above_hull_meV_per_atom": 61, "magnetic_order": "ferromagnetic"}, "notes_on_the_results": {"notes": ["With 2% less and more volume (steps of 0.02 in ln V), and the shape and atoms relaxed, in the same magnetic order, the pressure changes by +2.42 and −2.36 GPa, which is a bulk modulus of 120 GPa. Each 1% of volume changes a by 0.30% and c by 0.39%.", "The integral of the spin density's size, which is 1.99 μB per atom, changes by −2.28% when squeezed and by +2.04% when stretched, so d ln m/d ln V is 1.08. The net moment changes by −0.309 and +0.259 μB per formula unit.", "The remaining notes are on the crystal's structure and ground state.", "The crystal lies 61 meV per atom above another structure of this formula, a measured one (COD 9016260) in space group P6_3/mcm."]}, "run_times": {"this_property": ["r²SCAN relaxation in a fixed cell, 5 runs (16 atoms, 648 k-points, spin-polarised): from 36 s (1 step) to 74 s (3 steps) on 16 vCPUs (Intel Xeon), summing to 5.0 min."]}}